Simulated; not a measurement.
{"formula": "La5GaSe8", "space_group": "I-4", "property": "large polarons", "method": {"name": "r²SCAN+rVV10, by Fröhlich's model and Feynman's solution of it, from the band masses, the Born charges and the vibrations at Γ, with the response to a field in r²SCAN", "program": "dft", "known_error": "In our tests on six simple semiconductors and halides, the electrons' coupling lay within 20% of the value that follows from measurements in five (listed by Devreese, arXiv:cond-mat/0004497) and was half of it in CuCl (whose measured phonon we took from memory), and holes, edges of d or f bands and compounds of Pb, Bi or Po weren't tested."}, "notes": ["Spin–orbit coupling is left out. Where an edge is made of the levels of Se, other than s levels, it can change that carrier's mass severalfold, and the other values change with the mass.", "Masses are in electron masses, at the polar phonons' energy from each band edge, and α is the Fröhlich coupling. The model leaves out short-range forces, which can trap a carrier whatever its α.", "Here k is in the reciprocal vectors of the cell that is given.", "The remaining notes are on the crystal's structure and ground state.", "The gap in r²SCAN+rVV10 is typically 20 to 30% too narrow, by our tests."], "caution": "Some of these results are doubtful; see the notes after them.", "values": {"electron_frohlich_coupling": 1.69, "electron_polaron_binding_meV": 35, "electron_polaron_mass_m_e": 0.94, "hole_frohlich_coupling": 1.75, "hole_polaron_binding_meV": 37, "hole_polaron_mass_m_e": 0.98, "mean_longitudinal_polar_phonon_meV": 20}, "structure": {"cell": {"a": 9.078, "c": 9.039}, "sites": [["La", "2a", 0, 0, 0], ["La", "8g", 0.1309, 0.2482, 0.6206], ["Ga", "2c", 0, 0.5, 0.25], ["Se", "8g", 0.0747, 0.1718, 0.2983], ["Se", "8g", 0.0754, 0.321, 0.9409]], "relaxed_in": "r²SCAN+rVV10", "starting_structure": "a calculated one from the Alexandria database"}, "ground_state": {"method": "r²SCAN+rVV10", "program": "dft", "energy_above_hull_meV_per_atom": 37, "magnetic_order": "none"}, "notes_on_the_results": {"notes": ["ε∞ is 9.03 and ε₀ is 29.9, and 1/ε∞ − 1/ε₀, as a mean over directions, is 0.0772. The longitudinal polar modes that screen most lie between 8 and 26 meV. One mean stands for them only roughly.", "Electrons, at Γ: the conductivity mass is 0.68, and α uses ⟨√m⟩² = 0.69. Summed over the polar modes, α is 1.69, and with a mean phonon of 20 meV the length √(ħ/2mω) is 16.5 Å. The polaron is bound by 35.3 meV, and its mass is 0.94.", "Holes, at the zone-boundary point k = (0.5, 0.5, 0): the conductivity mass is 0.68, and α uses ⟨√m⟩² = 0.74. Summed over the polar modes, α is 1.75, and with a mean phonon of 20 meV the length √(ħ/2mω) is 15.9 Å. The polaron is bound by 36.5 meV, and its mass is 0.98. By direction and band, the masses run from about 0.51 to 1.9 or more, so one mass stands for them only roughly.", "With so narrow a calculated gap, ε∞ and a light band's mass can be far off, and the polarons' values with them."]}, "run_times": {"this_property": ["r²SCAN+rVV10 finite-difference Γ-point phonons with their ground state (14 atoms, 45 k-points): 86 s on 16 vCPUs (AMD EPYC).", "r²SCAN DFPT permittivity and Born charges with their ground state (14 atoms, 45 k-points, further k-points of its own for the field's response): 50 s on 16 vCPUs (Intel Xeon).", "r²SCAN+rVV10 single point with band energies, 2 runs (14 atoms, 3×3×3 k-mesh): 23 s (bands at 49 k-points) and 52 s (bands at 91 k-points) on 16 vCPUs (Intel Xeon).", "Together these used 56 vCPU-minutes."]}}